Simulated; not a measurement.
{"series": "Core levels after adsorption of CoCp(CO)2 on hydroxylated crystalline oxides", "what_changes": "the oxide", "about": "These values are gathered from the members' own records, and the series may have further members that aren't given here. A pair of members is compared in the methods that have both. The methods disagree on it if two put it in opposite orders, each by more than any stated margin, and it's otherwise too close to tell if one is within that margin. Signs are counted likewise. A percentage is null where the mean size is within the margin. Agreement between methods doesn't show that they're right.", "quantities": [{"quantity": "Co 2p3/2 binding energy from the clean face's vacuum level, in eV", "methods_and_checks": ["Plane-wave PAW DFT in VASP 6.6.1, as the difference of total energies with and without a core hole, corrected on a surface for the hole's periodic images. Each functional takes the same structure, which r²SCAN+rVV10 in our DFT code relaxed, mostly from a learned potential's proposal. Each element's binding energies are tied to one measured line, so the functionals' agreement on their size shows little, and it's their changes between members that test them. The runs have a frozen core, and on our test molecules r²SCAN's 2p shifts of Al, Si, P and S were on average 6 to 7% larger than all-electron PySCF's, by up to 0.6 eV, and some metals' were off by as large a share or more. A small shift whose initial- and final-state parts nearly cancel can be off by a larger one. A member with unlike atoms of an element gives the sort that its note names. Unless the quantity names an element, that atom can be of another element from one member to the next, as the one that binds comes first. Outside metals each face has its own zero, its vacuum level, so a change of binding energy between faces includes that of their potentials, and spectra wouldn't show it as it stands. Members can differ in their site and coverage, and their own records have the known errors."], "members": [{"member": "hydroxylated α-Al₂O₃(0001), with 15.3 bridging OH per nm²", "note": "2p3/2 of Co in CoCp(CO)2 (which has no bond to the surface), bonded to 7 C; its sort is unchecked against measurements", "r²SCAN": 785.77, "HSE06": 785.76, "PBEsol": 785.69}, {"member": "α-cristobalite SiO₂(101) with 4.9 single silanols per nm²", "note": "2p3/2 of Co in CoCp(CO)2 (which has no bond to the surface), bonded to 7 C; its sort is unchecked against measurements", "r²SCAN": 786.86, "HSE06": 786.86, "PBEsol": 786.79}, {"member": "hydroxylated monoclinic ZrO₂(-111), with 4.5 bridging OH per nm²", "note": "2p3/2 of Co in CoCp(CO)2, bonded to 7 C; its sort is unchecked against measurements", "r²SCAN": 786.16, "HSE06": 786.15, "PBEsol": 786.04}, {"member": "hydroxylated monoclinic HfO₂(-111), with 2.3 terminal OH and 2.3 bridging OH per nm²", "note": "2p3/2 of Co in CoCp(CO)2, bonded to 7 C, and to Hf of the surface; its sort is unchecked against measurements", "r²SCAN": 785.14, "HSE06": 785.2, "PBEsol": 785.03}], "agreement": {"margin": 0.1, "all methods": {"on_each_member's_sign": {"agree": 4, "disagree": 0}, "on_each_pair's_order": {"agree": 6, "disagree": 0}}, "HSE06 against r²SCAN": {"on_each_member's_sign": {"agree": 4, "disagree": 0}, "on_each_pair's_order": {"agree": 6, "disagree": 0}, "mean_difference": 0.01, "mean_absolute_difference_as_percent_of_the_mean_size": 0.0, "mean_absolute_difference_in_changes_between_members_as_percent_of_their_mean_size": 4.0}, "PBEsol against r²SCAN": {"on_each_member's_sign": {"agree": 4, "disagree": 0}, "on_each_pair's_order": {"agree": 6, "disagree": 0}, "mean_difference": -0.095, "mean_absolute_difference_as_percent_of_the_mean_size": 0.0, "mean_absolute_difference_in_changes_between_members_as_percent_of_their_mean_size": 3.2}}}, {"quantity": "shift from free CoCp(CO)2's Co bonded to 7 C, in eV", "methods_and_checks": ["Plane-wave PAW DFT in VASP 6.6.1, as the difference of total energies with and without a core hole, corrected on a surface for the hole's periodic images. Each functional takes the same structure, which r²SCAN+rVV10 in our DFT code relaxed, mostly from a learned potential's proposal. Each element's binding energies are tied to one measured line, so the functionals' agreement on their size shows little, and it's their changes between members that test them. The runs have a frozen core, and on our test molecules r²SCAN's 2p shifts of Al, Si, P and S were on average 6 to 7% larger than all-electron PySCF's, by up to 0.6 eV, and some metals' were off by as large a share or more. A small shift whose initial- and final-state parts nearly cancel can be off by a larger one. A member with unlike atoms of an element gives the sort that its note names. Unless the quantity names an element, that atom can be of another element from one member to the next, as the one that binds comes first. Outside metals each face has its own zero, its vacuum level, so a change of binding energy between faces includes that of their potentials, and spectra wouldn't show it as it stands. Members can differ in their site and coverage, and their own records have the known errors."], "members": [{"member": "hydroxylated α-Al₂O₃(0001), with 15.3 bridging OH per nm²", "note": "2p3/2 of Co in CoCp(CO)2 (which has no bond to the surface), bonded to 7 C; counted from free CoCp(CO)2's Co bonded to 7 C; its sort is unchecked against measurements", "HSE06": -0.71, "PBEsol": -0.74}, {"member": "α-cristobalite SiO₂(101) with 4.9 single silanols per nm²", "note": "2p3/2 of Co in CoCp(CO)2 (which has no bond to the surface), bonded to 7 C; counted from free CoCp(CO)2's Co bonded to 7 C; its sort is unchecked against measurements", "r²SCAN": 0.38, "PBEsol": 0.36}, {"member": "hydroxylated monoclinic ZrO₂(-111), with 4.5 bridging OH per nm²", "note": "2p3/2 of Co in CoCp(CO)2, bonded to 7 C; counted from free CoCp(CO)2's Co bonded to 7 C; its sort is unchecked against measurements", "r²SCAN": -0.31, "HSE06": -0.32}, {"member": "hydroxylated monoclinic HfO₂(-111), with 2.3 terminal OH and 2.3 bridging OH per nm²", "note": "2p3/2 of Co in CoCp(CO)2, bonded to 7 C, and to Hf of the surface; counted from free CoCp(CO)2's Co bonded to 7 C; its sort is unchecked against measurements", "r²SCAN": -1.33, "HSE06": -1.28, "PBEsol": -1.4}]}, {"quantity": "O 1s binding energy from the clean face's vacuum level, in eV", "methods_and_checks": ["Plane-wave PAW DFT in VASP 6.6.1, as the difference of total energies with and without a core hole, corrected on a surface for the hole's periodic images. Each functional takes the same structure, which r²SCAN+rVV10 in our DFT code relaxed, mostly from a learned potential's proposal. Each element's binding energies are tied to one measured line, so the functionals' agreement on their size shows little, and it's their changes between members that test them. The runs have a frozen core, and on our test molecules r²SCAN's 2p shifts of Al, Si, P and S were on average 6 to 7% larger than all-electron PySCF's, by up to 0.6 eV, and some metals' were off by as large a share or more. A small shift whose initial- and final-state parts nearly cancel can be off by a larger one. A member with unlike atoms of an element gives the sort that its note names. Unless the quantity names an element, that atom can be of another element from one member to the next, as the one that binds comes first. Outside metals each face has its own zero, its vacuum level, so a change of binding energy between faces includes that of their potentials, and spectra wouldn't show it as it stands. Members can differ in their site and coverage, and their own records have the known errors."], "members": [{"member": "hydroxylated α-Al₂O₃(0001), with 15.3 bridging OH per nm²", "note": "1s of O in CoCp(CO)2 (which has no bond to the surface), bonded to C; its sort is unchecked against measurements", "r²SCAN": 538.33, "HSE06": 538.39, "PBEsol": 538.34}, {"member": "α-cristobalite SiO₂(101) with 4.9 single silanols per nm²", "note": "1s of O in CoCp(CO)2 (which has no bond to the surface), bonded to C; its sort is unchecked against measurements", "r²SCAN": 539.42, "HSE06": 539.5, "PBEsol": 539.44}, {"member": "hydroxylated monoclinic ZrO₂(-111), with 4.5 bridging OH per nm²", "note": "1s of O in CoCp(CO)2, bonded to C, and to Zr of the surface; its sort is unchecked against measurements", "r²SCAN": 538.67, "HSE06": 538.71, "PBEsol": 538.65}, {"member": "hydroxylated monoclinic HfO₂(-111), with 2.3 terminal OH and 2.3 bridging OH per nm²", "note": "1s of O in CoCp(CO)2, bonded to C, and to Hf of the surface; the mean of 1 at 536.48 and 1 at 538.11 in r²SCAN; its sort is unchecked against measurements", "r²SCAN": 537.29, "HSE06": 537.29, "PBEsol": 537.32}], "agreement": {"margin": 0.1, "all methods": {"on_each_member's_sign": {"agree": 4, "disagree": 0}, "on_each_pair's_order": {"agree": 6, "disagree": 0}}, "HSE06 against r²SCAN": {"on_each_member's_sign": {"agree": 4, "disagree": 0}, "on_each_pair's_order": {"agree": 6, "disagree": 0}, "mean_difference": 0.045, "mean_absolute_difference_as_percent_of_the_mean_size": 0.0, "mean_absolute_difference_in_changes_between_members_as_percent_of_their_mean_size": 3.9}, "PBEsol against r²SCAN": {"on_each_member's_sign": {"agree": 4, "disagree": 0}, "on_each_pair's_order": {"agree": 6, "disagree": 0}, "mean_difference": 0.01, "mean_absolute_difference_as_percent_of_the_mean_size": 0.0, "mean_absolute_difference_in_changes_between_members_as_percent_of_their_mean_size": 2.4}}}, {"quantity": "shift from free CoCp(CO)2's O bonded to C, in eV", "methods_and_checks": ["Plane-wave PAW DFT in VASP 6.6.1, as the difference of total energies with and without a core hole, corrected on a surface for the hole's periodic images. Each functional takes the same structure, which r²SCAN+rVV10 in our DFT code relaxed, mostly from a learned potential's proposal. Each element's binding energies are tied to one measured line, so the functionals' agreement on their size shows little, and it's their changes between members that test them. The runs have a frozen core, and on our test molecules r²SCAN's 2p shifts of Al, Si, P and S were on average 6 to 7% larger than all-electron PySCF's, by up to 0.6 eV, and some metals' were off by as large a share or more. A small shift whose initial- and final-state parts nearly cancel can be off by a larger one. A member with unlike atoms of an element gives the sort that its note names. Unless the quantity names an element, that atom can be of another element from one member to the next, as the one that binds comes first. Outside metals each face has its own zero, its vacuum level, so a change of binding energy between faces includes that of their potentials, and spectra wouldn't show it as it stands. Members can differ in their site and coverage, and their own records have the known errors."], "members": [{"member": "hydroxylated α-Al₂O₃(0001), with 15.3 bridging OH per nm²", "note": "1s of O in CoCp(CO)2 (which has no bond to the surface), bonded to C; counted from free CoCp(CO)2's O bonded to C; its sort is unchecked against measurements", "HSE06": -0.71, "PBEsol": -0.74}, {"member": "α-cristobalite SiO₂(101) with 4.9 single silanols per nm²", "note": "1s of O in CoCp(CO)2 (which has no bond to the surface), bonded to C; counted from free CoCp(CO)2's O bonded to C; its sort is unchecked against measurements", "r²SCAN": 0.4, "PBEsol": 0.35}, {"member": "hydroxylated monoclinic ZrO₂(-111), with 4.5 bridging OH per nm²", "note": "1s of O in CoCp(CO)2, bonded to C, and to Zr of the surface; counted from free CoCp(CO)2's O bonded to C; its sort is unchecked against measurements", "r²SCAN": -0.35, "PBEsol": -0.43}, {"member": "hydroxylated monoclinic HfO₂(-111), with 2.3 terminal OH and 2.3 bridging OH per nm²", "note": "1s of O in CoCp(CO)2, bonded to C, and to Hf of the surface; the mean of 1 at -2.54 and 1 at -0.92 in r²SCAN; counted from free CoCp(CO)2's O bonded to C; its sort is unchecked against measurements", "r²SCAN": -1.73, "HSE06": -1.82, "PBEsol": -1.77}]}, {"quantity": "C 1s binding energy from the clean face's vacuum level, in eV", "methods_and_checks": ["Plane-wave PAW DFT in VASP 6.6.1, as the difference of total energies with and without a core hole, corrected on a surface for the hole's periodic images. Each functional takes the same structure, which r²SCAN+rVV10 in our DFT code relaxed, mostly from a learned potential's proposal. Each element's binding energies are tied to one measured line, so the functionals' agreement on their size shows little, and it's their changes between members that test them. The runs have a frozen core, and on our test molecules r²SCAN's 2p shifts of Al, Si, P and S were on average 6 to 7% larger than all-electron PySCF's, by up to 0.6 eV, and some metals' were off by as large a share or more. A small shift whose initial- and final-state parts nearly cancel can be off by a larger one. A member with unlike atoms of an element gives the sort that its note names. Unless the quantity names an element, that atom can be of another element from one member to the next, as the one that binds comes first. Outside metals each face has its own zero, its vacuum level, so a change of binding energy between faces includes that of their potentials, and spectra wouldn't show it as it stands. Members can differ in their site and coverage, and their own records have the known errors."], "members": [{"member": "hydroxylated α-Al₂O₃(0001), with 15.3 bridging OH per nm²", "note": "1s of C in CoCp(CO)2 (which has no bond to the surface), bonded to H, 2 C and Co; its sort is unchecked against measurements", "r²SCAN": 290.01, "HSE06": 289.98, "PBEsol": 290.08}, {"member": "α-cristobalite SiO₂(101) with 4.9 single silanols per nm²", "note": "1s of C in CoCp(CO)2 (which has no bond to the surface), bonded to H, 2 C and Co; its sort is unchecked against measurements", "r²SCAN": 290.95, "HSE06": 290.92, "PBEsol": 291.03}, {"member": "hydroxylated monoclinic ZrO₂(-111), with 4.5 bridging OH per nm²", "note": "1s of C in CoCp(CO)2, bonded to O and Co; its own record has a doubt; its sort is unchecked against measurements. Its energy was slow to settle, probably as electrons drifted into a level that the hole pulls down, so every functional's value may include some or all of that transfer.", "HSE06": 292.82, "PBEsol": 292.41}, {"member": "hydroxylated monoclinic HfO₂(-111), with 2.3 terminal OH and 2.3 bridging OH per nm²", "note": "1s of C in CoCp(CO)2, bonded to O and Co, and to O of the surface; its own record has a doubt; its sort is unchecked against measurements. Its energy was slow to settle, probably as electrons drifted into a level that the hole pulls down, so every functional's value may include some or all of that transfer.", "HSE06": 292.62, "PBEsol": 292.36}]}, {"quantity": "shift from free CoCp(CO)2's C bonded to H, 2 C and Co, in eV", "methods_and_checks": ["Plane-wave PAW DFT in VASP 6.6.1, as the difference of total energies with and without a core hole, corrected on a surface for the hole's periodic images. Each functional takes the same structure, which r²SCAN+rVV10 in our DFT code relaxed, mostly from a learned potential's proposal. Each element's binding energies are tied to one measured line, so the functionals' agreement on their size shows little, and it's their changes between members that test them. The runs have a frozen core, and on our test molecules r²SCAN's 2p shifts of Al, Si, P and S were on average 6 to 7% larger than all-electron PySCF's, by up to 0.6 eV, and some metals' were off by as large a share or more. A small shift whose initial- and final-state parts nearly cancel can be off by a larger one. A member with unlike atoms of an element gives the sort that its note names. Unless the quantity names an element, that atom can be of another element from one member to the next, as the one that binds comes first. Outside metals each face has its own zero, its vacuum level, so a change of binding energy between faces includes that of their potentials, and spectra wouldn't show it as it stands. Members can differ in their site and coverage, and their own records have the known errors."], "members": [{"member": "hydroxylated α-Al₂O₃(0001), with 15.3 bridging OH per nm²", "note": "1s of C in CoCp(CO)2 (which has no bond to the surface), bonded to H, 2 C and Co; counted from free CoCp(CO)2's C bonded to H, 2 C and Co (the one at 290.84 eV in r²SCAN, 1.40, 1.44 and 2.09 Å from its heavy neighbours); its sort is unchecked against measurements. Of its like atoms that share a line, only the one with the hole gives the shift. They differ in the gas, so a step to another member can include a change of atom.", "r²SCAN": -0.83, "HSE06": -0.83, "PBEsol": -0.87}, {"member": "α-cristobalite SiO₂(101) with 4.9 single silanols per nm²", "note": "1s of C in CoCp(CO)2 (which has no bond to the surface), bonded to H, 2 C and Co; counted from free CoCp(CO)2's C bonded to H, 2 C and Co (the one at 290.99 eV in r²SCAN, 1.42, 1.44 and 2.06 Å from its heavy neighbours); its sort is unchecked against measurements. Of its like atoms that share a line, only the one with the hole gives the shift. They differ in the gas, so a step to another member can include a change of atom.", "r²SCAN": -0.04, "HSE06": -0.05, "PBEsol": -0.07}, {"member": "hydroxylated monoclinic ZrO₂(-111), with 4.5 bridging OH per nm²", "note": "1s of C in CoCp(CO)2, bonded to H, 2 C and Co; counted from free CoCp(CO)2's C bonded to H, 2 C and Co; its sort is unchecked against measurements", "r²SCAN": -0.49, "HSE06": -0.5, "PBEsol": -0.55}, {"member": "hydroxylated monoclinic HfO₂(-111), with 2.3 terminal OH and 2.3 bridging OH per nm²", "note": "1s of C in CoCp(CO)2, bonded to H, 2 C and Co; counted from free CoCp(CO)2's C bonded to H, 2 C and Co; its sort is unchecked against measurements", "r²SCAN": -1.12, "HSE06": -1.06, "PBEsol": -1.2}], "agreement": {"margin": 0.1, "all methods": {"on_each_member's_sign": {"agree": 3, "disagree": 0, "too_close_to_tell": 1}, "on_each_pair's_order": {"agree": 6, "disagree": 0}}, "HSE06 against r²SCAN": {"on_each_member's_sign": {"agree": 3, "disagree": 0, "too_close_to_tell": 1}, "on_each_pair's_order": {"agree": 6, "disagree": 0}, "mean_difference": 0.01, "mean_absolute_difference_as_percent_of_the_mean_size": 3.2, "mean_absolute_difference_in_changes_between_members_as_percent_of_their_mean_size": 6.1}, "PBEsol against r²SCAN": {"on_each_member's_sign": {"agree": 3, "disagree": 0, "too_close_to_tell": 1}, "on_each_pair's_order": {"agree": 6, "disagree": 0}, "mean_difference": -0.0525, "mean_absolute_difference_as_percent_of_the_mean_size": 8.5, "mean_absolute_difference_in_changes_between_members_as_percent_of_their_mean_size": 4.7}}}, {"quantity": "shift from free CoCp(CO)2's C bonded to O and Co, in eV", "methods_and_checks": ["Plane-wave PAW DFT in VASP 6.6.1, as the difference of total energies with and without a core hole, corrected on a surface for the hole's periodic images. Each functional takes the same structure, which r²SCAN+rVV10 in our DFT code relaxed, mostly from a learned potential's proposal. Each element's binding energies are tied to one measured line, so the functionals' agreement on their size shows little, and it's their changes between members that test them. The runs have a frozen core, and on our test molecules r²SCAN's 2p shifts of Al, Si, P and S were on average 6 to 7% larger than all-electron PySCF's, by up to 0.6 eV, and some metals' were off by as large a share or more. A small shift whose initial- and final-state parts nearly cancel can be off by a larger one. A member with unlike atoms of an element gives the sort that its note names. Unless the quantity names an element, that atom can be of another element from one member to the next, as the one that binds comes first. Outside metals each face has its own zero, its vacuum level, so a change of binding energy between faces includes that of their potentials, and spectra wouldn't show it as it stands. Members can differ in their site and coverage, and their own records have the known errors."], "members": [{"member": "hydroxylated α-Al₂O₃(0001), with 15.3 bridging OH per nm²", "note": "1s of C in CoCp(CO)2 (which has no bond to the surface), bonded to O and Co; counted from free CoCp(CO)2's C bonded to O and Co; its own record has a doubt; its sort is unchecked against measurements. Its energy was slow to settle, probably as electrons drifted into a level that the hole pulls down, so every functional's value may include some or all of that transfer.", "HSE06": -0.72, "PBEsol": -0.73}, {"member": "α-cristobalite SiO₂(101) with 4.9 single silanols per nm²", "note": "1s of C in CoCp(CO)2 (which has no bond to the surface), bonded to O and Co; counted from free CoCp(CO)2's C bonded to O and Co; its sort is unchecked against measurements", "r²SCAN": 0.37, "HSE06": 0.37, "PBEsol": 0.33}, {"member": "hydroxylated monoclinic ZrO₂(-111), with 4.5 bridging OH per nm²", "note": "1s of C in CoCp(CO)2, bonded to O and Co; counted from free CoCp(CO)2's C bonded to O and Co; its own record has a doubt; its sort is unchecked against measurements. Its energy was slow to settle, probably as electrons drifted into a level that the hole pulls down, so every functional's value may include some or all of that transfer.", "HSE06": -0.41, "PBEsol": -0.46}, {"member": "hydroxylated monoclinic HfO₂(-111), with 2.3 terminal OH and 2.3 bridging OH per nm²", "note": "1s of C in CoCp(CO)2, bonded to O and Co, and to O of the surface; counted from free CoCp(CO)2's C bonded to O and Co; its own record has a doubt; its sort is unchecked against measurements. Its energy was slow to settle, probably as electrons drifted into a level that the hole pulls down, so every functional's value may include some or all of that transfer.", "HSE06": -0.6, "PBEsol": -0.51}]}, {"quantity": "shift from the substrate's own line, of a surface atom that the species has changed, in eV", "methods_and_checks": ["Plane-wave PAW DFT in VASP 6.6.1, as the difference of total energies with and without a core hole, corrected on a surface for the hole's periodic images. Each functional takes the same structure, which r²SCAN+rVV10 in our DFT code relaxed, mostly from a learned potential's proposal. Each element's binding energies are tied to one measured line, so the functionals' agreement on their size shows little, and it's their changes between members that test them. The runs have a frozen core, and on our test molecules r²SCAN's 2p shifts of Al, Si, P and S were on average 6 to 7% larger than all-electron PySCF's, by up to 0.6 eV, and some metals' were off by as large a share or more. A small shift whose initial- and final-state parts nearly cancel can be off by a larger one. A member with unlike atoms of an element gives the sort that its note names. Unless the quantity names an element, that atom can be of another element from one member to the next, as the one that binds comes first. Outside metals each face has its own zero, its vacuum level, so a change of binding energy between faces includes that of their potentials, and spectra wouldn't show it as it stands. Members can differ in their site and coverage, and their own records have the known errors."], "members": [{"member": "hydroxylated monoclinic ZrO₂(-111), with 4.5 bridging OH per nm²", "note": "3d5/2 of surface Zr bonded to 7 O, and to O of the species; its sort is unchecked against measurements", "r²SCAN": 0.48, "HSE06": 0.53, "PBEsol": 0.45}, {"member": "hydroxylated monoclinic HfO₂(-111), with 2.3 terminal OH and 2.3 bridging OH per nm²", "note": "4f7/2 of surface Hf bonded to 6 O, and to O of the species; its sort is unchecked against measurements", "r²SCAN": 0.14, "HSE06": 0.17, "PBEsol": 0.14}], "agreement": {"margin": 0.1, "all methods": {"on_each_member's_sign": {"agree": 2, "disagree": 0}, "on_each_pair's_order": {"agree": 1, "disagree": 0}}, "HSE06 against r²SCAN": {"on_each_member's_sign": {"agree": 2, "disagree": 0}, "on_each_pair's_order": {"agree": 1, "disagree": 0}, "mean_difference": 0.04, "mean_absolute_difference_as_percent_of_the_mean_size": 12.9, "mean_absolute_difference_in_changes_between_members_as_percent_of_their_mean_size": 5.9}, "PBEsol against r²SCAN": {"on_each_member's_sign": {"agree": 2, "disagree": 0}, "on_each_pair's_order": {"agree": 1, "disagree": 0}, "mean_difference": -0.015, "mean_absolute_difference_as_percent_of_the_mean_size": 4.8, "mean_absolute_difference_in_changes_between_members_as_percent_of_their_mean_size": 8.8}}}]}